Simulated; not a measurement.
{"formula": "Ca5Se4S", "space_group": "Immm", "property": "effective masses", "method": {"name": "r²SCAN+rVV10 without spin–orbit coupling or phonons, as the bare bands' conductivity masses, averaged over each edge's carriers at 300 K", "program": "The DFT code and BoltzTraP2 26.3.1", "known_error": "In our tests against HSE06 with spin–orbit coupling, r²SCAN's mean masses were 8% off for the electrons of 12 semiconductors and 13% off for the holes of nine, which were mostly too light."}, "notes": ["A carrier's mass is the harmonic mean over directions.", "The distance to the next band is the least at one k-point, among the states within 0.1 eV of the edge.", "Coordinates of k are in the reciprocal axes of the conventional cell.", "The remaining notes are on the crystal's structure and ground state.", "The gap in r²SCAN+rVV10 is typically 20 to 30% too narrow, by our tests."], "values": {"electron_mass_mₑ": 0.41, "electron_masses_by_direction_mₑ": {"along b": 0.39, "along a": 0.41, "along c": 0.43}, "electron_density_of_states_mass_mₑ": 1.0, "effective_density_of_conduction_states_at_300_K_per_cm3": 2.5e+19, "conduction_bottom_at": "zone-boundary point k = (0.5, 0, 0.5)", "distance_to_the_next_conduction_band_eV": 0.04, "hole_mass_mₑ": 0.75, "hole_masses_by_direction_mₑ": {"along a": 0.6, "along c": 0.83, "along b": 0.86}, "hole_density_of_states_mass_mₑ": 0.9, "effective_density_of_valence_states_at_300_K_per_cm3": 2.1e+19, "valence_top_at": "Γ", "distance_to_the_next_valence_band_eV": 0.0}, "structure": {"cell": {"a": 4.141, "b": 5.866, "c": 20.731}, "sites": [["Ca", "2a", 0, 0, 0], ["Ca", "4i", 0, 0, 0.2008], ["Ca", "4i", 0, 0, 0.4041], ["Se", "4j", 0.5, 0, 0.0995], ["Se", "4j", 0.5, 0, 0.3017], ["S", "2d", 0.5, 0, 0.5]], "relaxed_in": "r²SCAN+rVV10", "starting_structure": "a calculated one from the Alexandria database"}, "ground_state": {"method": "r²SCAN+rVV10", "program": "dft", "energy_above_hull_meV_per_atom": 6, "magnetic_order": "none"}, "run_times": {"this_property": ["r²SCAN+rVV10 single point with band energies (10 atoms, 40 k-points, bands at 48 k-points): 15 s on 4 vCPUs (AMD EPYC).", "r²SCAN+rVV10 single point with band energies, 5 runs (10 atoms, 40 k-points): from 16 s (bands at 188 k-points) to 30 s (bands at 320 k-points) on 16 vCPUs (AMD EPYC), summing to 1.9 min.", "BoltzTraP2, band interpolation and Boltzmann transport (10 atoms, 5 bands, 615 irreducible k-points): 32 s on 4 vCPUs (AMD EPYC).", "Together these used 34 vCPU-minutes."]}}